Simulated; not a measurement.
{"formula": "MgO", "crystal": "MgO", "space_group": "Fm-3m", "property": "how much a point defect lowers the lattice thermal conductivity", "of": {"defect": "C on Mg's site", "site": "4a (0, 0, 0)", "charge": -2, "unpaired_electrons": 2, "guest's_distance_from_that_site_in_r²SCAN_Å": 1.5, "masses_amu": {"C": 12.0, "Mg": 24.3}, "1e20_per_cm3_as_percent_of_the_atoms": 0.092}, "series": ["Defects on Mg's site in MgO, at a charge of −2, as scatterers of heat", "C on Mg's site in MgO, at each charge, as a scatterer of heat", "C on Mg's site in different crystals, at a charge of −2, as a scatterer of heat"], "method": {"programs": "VASP 6.6.1 for the forces, phono3py 4.13 for three-phonon scattering and the Boltzmann equation, FourPhonon 1.3 for four-phonon scattering, and our own scripts for the sum over the three lowest branches, isotope scattering (by Tamura's formula), relaxations, force constants and T-matrix", "steps": ["The defect's spin and starting structure were taken from a separate search of ours in VASP, among several structures. By that search's energies in r²SCAN, set against HSE06's band edges, this is its stable charge for Fermi levels from 4.8 to 6.54 eV above the valence-band top, in a gap of 6.54 eV.", "It was relaxed in r²SCAN in supercells of 64 and 216 sites, and from r²SCAN's structure in HSE06 and in PBEsol in 64, each at that method's own lattice constants, in a uniform background charge, with its spin held. Since one k-point can distort a defect in the small supercell, r²SCAN relaxed it there with 4 symmetric ones, and the force that one alone then leaves was taken out of the other two methods' relaxations. Its distances and stretching constants are given for the large supercell in r²SCAN, and for the small one in the other two. ", "In each of those, force constants were calculated for the guest and its first neighbours, and for any far-moved or spin-bearing atoms and their neighbours, by moves of ±0.02 Å, with symmetry used for equivalent atoms. In r²SCAN's small supercell that was done for the nearest 21 atoms, out to about the second neighbours, and every method takes the outer ones' part from there. HSE06 and PBEsol take the change from the small supercell to the large one from r²SCAN. Further out, to about 8 Å, the change in the force constants comes from the defect's strain and the pure crystal's third-order constants.", "Each phonon's rate of scattering is the T-matrix's, which holds to all orders for one defect in an endless crystal (after Mingo and others, 2010). It's averaged over the defect's orientations, multiplied by the concentration, and added to the phonon's other rates. A rate that is given for a frequency is a weighted mean over the phonons within about 12% of it, each scaled to it as the fourth power (or within about 20% and as the square, for the pure crystal's). So near a sharp resonance it can be far from the rate at that very frequency. Mass and bonds interfere, so their separate parts don't add up to the whole. A resonance here is a frequency at which one scattering channel's phase shift rises through an odd multiple of π/2, where that channel scatters as strongly as it can. It may be sharp or very broad, and is counted only if the shift goes on by at least 0.1π before it falls back. The shifts are found with the crystal's spectrum smoothed over about 0.2% of its highest frequency, so a resonance that needs a sharper feature of that spectrum, such as a flat band's edge, isn't counted. In 200 tests on coarser grids of frequencies and wavevectors, 96% gave the same result within 3%. In the others the lowest resonance moved by up to 60%, or was found on only one grid.", "The pure crystal was relaxed in each method, at 0 K and with no thermal expansion. HSE06's was relaxed in r²SCAN with the hybrid's change in the forces and stress added, as found in a supercell of 64 atoms.", "Its harmonic force constants come from moving each atom by ±0.02 Å, in r²SCAN in a supercell of 216 atoms. HSE06's and PBEsol's are those, plus the method's own difference from r²SCAN in 64 atoms. Each supercell has one k-point, away from Γ, and a cutoff of 420 eV. The dipoles' long-range part has VASP's Born charges in PBEsol, and the electronic permittivity in r²SCAN from our DFT code. It's multiplied by 1.01 in HSE06 and 0.92 in PBEsol, as fitted to their distant force constants.", "Its third- and fourth-order constants were fitted to the forces in small, randomly shaken supercells, in r²SCAN and in PBEsol. HSE06 has no fit of its own. It takes r²SCAN's, with the third order multiplied by 0.98, the ratio of the two methods' cubic forces in one shaken supercell.", "The conductivity is the lattice's alone, with three-phonon, four-phonon and natural isotope scattering, and is a mean over directions unless one is named. Relaxation times were summed over a mesh of 29,791 wavevectors, except in the three lowest branches, which our own script summed over 6,000 distinct ones that crowd towards Γ. There the three- and four-phonon rates are interpolated, with the three-phonon ones near Γ calculated on meshes two and four times as fine. For longer waves than were calculated, both are taken to fall as the square of the frequency. What the full solution of the Boltzmann equation adds to the relaxation times' result was taken from a mesh of 9,261 wavevectors, and the tunnelling between branches was added."], "known_error": "This method missed our pass mark against measurements at 300 K. For 11 impurities that give few free carriers, r²SCAN's added thermal resistivity is typically off by a factor of 1.6, either way, where the mark was 1.5. The worst three are off by 2.5 to 3, and the conductivity itself typically by 22%. Of 21 pairs of their samples that differ clearly, 15 are in the right order. A twelfth impurity gave no result. No oxide is in that check. It's much worse for dopants that give free carriers. For five in Si, 3C-SiC and GaN, the measured added resistivity is typically four times r²SCAN's, and can be far more, probably because the carriers' own scattering is left out. So these values aren't those of a crystal with that many free carriers. The change in the force constants is cut off beyond the nearest atoms, in every method alike. Against r²SCAN's own forces for a frozen sound wave, on ten dopants, that put the bonds' part of the scattering off by about 10% in the middle of the acoustic band, and by a typical factor of 1.5 (2.7 at worst) at the lowest frequencies tested, either way. Against published calculations of 12 defects, r²SCAN's added resistivity is within 40% for nine. For three shallow dopants it's about two to four times smaller than theirs, which we haven't explained."}, "results": {"r²SCAN": {"mean_conductivity_at_300_K_without_free_carriers_W_per_m_K": {"pure": 50.4, "1e17 per cm³": 50.3, "1e18 per cm³": 49.9, "1e19 per cm³": 46.2, "1e20 per cm³": 28.9, "1e21 per cm³": 9.26}, "defects_per_cm3_that_lower_it_by": {"a tenth": 1.2e+19, "half": 1.4e+20}, "with_1e20_defects_per_cm3": {"fall_at_300_K_percent": 43, "added_thermal_resistivity_at_300_K_m_K_per_kW": 15, "conductivity_at_300_K_with_part_of_the_scattering_W_per_m_K": {"the change of mass alone": 48.1, "the change of the bonds alone": 28.5}, "other_conductivities_W_per_m_K": {"at 200 K": {"pure": 81.8, "with_defects": 36.1}, "at 400 K": {"pure": 36.0, "with_defects": 23.7}, "at 600 K": {"pure": 22.3, "with_defects": 17.0}, "with boundaries that limit free paths to 20 nm, at 300 K": {"pure": 19.7, "with_defects": 14.0}, "with boundaries that limit free paths to 100 nm, at 300 K": {"pure": 32.9, "with_defects": 19.9}, "with boundaries that limit free paths to 1000 nm, at 300 K": {"pure": 44.2, "with_defects": 24.7}}, "below_which_half_of_the_heat_is_carried_by_relaxation_times_at_300_K": {"frequency_THz": {"pure": 6.9}, "free_path_nm": {"pure": 33}}, "mean_scattering_rates_of_phonons_at_300_K_per_ns": {"2 THz": {"by_the_defects": 36, "by_their_mass_alone": 0.022, "by_their_bonds_alone": 48, "in_the_pure_crystal": 55}, "3 THz": {"by_the_defects": 340, "by_their_mass_alone": 0.11, "by_their_bonds_alone": 310, "in_the_pure_crystal": 140}, "4 THz": {"by_the_defects": 250, "by_their_mass_alone": 0.36, "by_their_bonds_alone": 220, "in_the_pure_crystal": 300}, "6 THz": {"by_the_defects": 280, "by_their_mass_alone": 1.9, "by_their_bonds_alone": 280, "in_the_pure_crystal": 330}, "8 THz": {"by_the_defects": 250, "by_their_mass_alone": 8.3, "by_their_bonds_alone": 250, "in_the_pure_crystal": 370}, "12 THz": {"by_the_defects": 270, "by_their_mass_alone": 14, "by_their_bonds_alone": 270, "in_the_pure_crystal": 540}}}, "lowest_resonance": {"frequency_THz": 3.0}, "the_guest's_neighbours": [{"to": "1 O", "distance_Å": 1.36, "stretching_constant_eV_per_Å2": 35.6}, {"to": "2 Mg", "distance_Å": 2.09, "stretching_constant_eV_per_Å2": 7.5}, {"to": "2 O", "distance_Å": 2.64, "stretching_constant_eV_per_Å2": 2.0}, {"to": "2 O", "distance_Å": 2.91, "stretching_constant_eV_per_Å2": 1.4}, {"to": "1 O", "distance_Å": 3.71, "stretching_constant_eV_per_Å2": 0.0}], "Mg's_neighbours_in_the_pure_crystal": [{"to": "6 O", "distance_Å": 2.1, "stretching_constant_eV_per_Å2": 1.4}], "principal_stiffnesses_against_moving_that_atom_alone_eV_per_Å2": {"C": [7.6, 9.9, 38.5], "Mg in the pure crystal": [12.3, 12.3, 12.3]}}, "HSE06": {"mean_conductivity_at_300_K_without_free_carriers_W_per_m_K": {"pure": 51.2, "1e17 per cm³": 51.2, "1e18 per cm³": 50.8, "1e19 per cm³": 47.1, "1e20 per cm³": 29.7, "1e21 per cm³": 9.79}, "defects_per_cm3_that_lower_it_by": {"a tenth": 1.3e+19, "half": 1.5e+20}, "with_1e20_defects_per_cm3": {"fall_at_300_K_percent": 42, "added_thermal_resistivity_at_300_K_m_K_per_kW": 14, "conductivity_at_300_K_with_part_of_the_scattering_W_per_m_K": {"the change of mass alone": 49.0, "the change of the bonds alone": 29.4}, "other_conductivities_W_per_m_K": {"at 200 K": {"pure": 83.3, "with_defects": 37.6}, "at 400 K": {"pure": 36.7, "with_defects": 24.4}, "at 600 K": {"pure": 22.6, "with_defects": 17.3}, "with boundaries that limit free paths to 20 nm, at 300 K": {"pure": 19.8, "with_defects": 14.0}, "with boundaries that limit free paths to 100 nm, at 300 K": {"pure": 33.2, "with_defects": 20.0}, "with boundaries that limit free paths to 1000 nm, at 300 K": {"pure": 44.8, "with_defects": 25.2}}, "below_which_half_of_the_heat_is_carried_by_relaxation_times_at_300_K": {"frequency_THz": {"pure": 6.8}, "free_path_nm": {"pure": 34}}, "mean_scattering_rates_of_phonons_at_300_K_per_ns": {"2 THz": {"by_the_defects": 22, "by_their_mass_alone": 0.023, "by_their_bonds_alone": 27, "in_the_pure_crystal": 53}, "3 THz": {"by_the_defects": 240, "by_their_mass_alone": 0.12, "by_their_bonds_alone": 330, "in_the_pure_crystal": 130}, "4 THz": {"by_the_defects": 280, "by_their_mass_alone": 0.37, "by_their_bonds_alone": 250, "in_the_pure_crystal": 290}, "6 THz": {"by_the_defects": 300, "by_their_mass_alone": 2.0, "by_their_bonds_alone": 290, "in_the_pure_crystal": 330}, "8 THz": {"by_the_defects": 260, "by_their_mass_alone": 8.5, "by_their_bonds_alone": 260, "in_the_pure_crystal": 370}, "12 THz": {"by_the_defects": 270, "by_their_mass_alone": 14, "by_their_bonds_alone": 270, "in_the_pure_crystal": 540}}}, "lowest_resonance": {"frequency_THz": 3.3}, "the_guest's_neighbours": [{"to": "1 O", "distance_Å": 1.34, "stretching_constant_eV_per_Å2": 40.0}, {"to": "2 Mg", "distance_Å": 2.07, "stretching_constant_eV_per_Å2": 7.8}, {"to": "2 O", "distance_Å": 2.61, "stretching_constant_eV_per_Å2": 2.1}, {"to": "2 O", "distance_Å": 2.89, "stretching_constant_eV_per_Å2": 1.5}, {"to": "1 O", "distance_Å": 3.68, "stretching_constant_eV_per_Å2": -0.1}], "Mg's_neighbours_in_the_pure_crystal": [{"to": "6 O", "distance_Å": 2.1, "stretching_constant_eV_per_Å2": 1.3}], "principal_stiffnesses_against_moving_that_atom_alone_eV_per_Å2": {"C": [7.3, 9.9, 43.3], "Mg in the pure crystal": [12.3, 12.3, 12.3]}}, "PBEsol": {"mean_conductivity_at_300_K_without_free_carriers_W_per_m_K": {"pure": 50.5, "1e17 per cm³": 50.5, "1e18 per cm³": 50.0, "1e19 per cm³": 46.1, "1e20 per cm³": 28.0, "1e21 per cm³": 8.6}, "defects_per_cm3_that_lower_it_by": {"a tenth": 1.1e+19, "half": 1.3e+20}, "with_1e20_defects_per_cm3": {"fall_at_300_K_percent": 45, "added_thermal_resistivity_at_300_K_m_K_per_kW": 16, "conductivity_at_300_K_with_part_of_the_scattering_W_per_m_K": {"the change of mass alone": 48.1, "the change of the bonds alone": 27.7}, "other_conductivities_W_per_m_K": {"at 200 K": {"pure": 81.1, "with_defects": 34.2}, "at 400 K": {"pure": 36.2, "with_defects": 23.2}, "at 600 K": {"pure": 22.3, "with_defects": 16.7}, "with boundaries that limit free paths to 20 nm, at 300 K": {"pure": 20.0, "with_defects": 14.1}, "with boundaries that limit free paths to 100 nm, at 300 K": {"pure": 33.5, "with_defects": 19.8}, "with boundaries that limit free paths to 1000 nm, at 300 K": {"pure": 44.8, "with_defects": 24.3}}, "below_which_half_of_the_heat_is_carried_by_relaxation_times_at_300_K": {"frequency_THz": {"pure": 6.9}, "free_path_nm": {"pure": 30}}, "mean_scattering_rates_of_phonons_at_300_K_per_ns": {"2 THz": {"by_the_defects": 72, "by_their_mass_alone": 0.024, "by_their_bonds_alone": 110, "in_the_pure_crystal": 55}, "3 THz": {"by_the_defects": 290, "by_their_mass_alone": 0.12, "by_their_bonds_alone": 260, "in_the_pure_crystal": 150}, "4 THz": {"by_the_defects": 250, "by_their_mass_alone": 0.4, "by_their_bonds_alone": 150, "in_the_pure_crystal": 290}, "6 THz": {"by_the_defects": 290, "by_their_mass_alone": 2.1, "by_their_bonds_alone": 280, "in_the_pure_crystal": 310}, "8 THz": {"by_the_defects": 230, "by_their_mass_alone": 9.9, "by_their_bonds_alone": 230, "in_the_pure_crystal": 350}, "12 THz": {"by_the_defects": 270, "by_their_mass_alone": 14, "by_their_bonds_alone": 270, "in_the_pure_crystal": 550}}}, "lowest_resonance": {"frequency_THz": 2.7}, "the_guest's_neighbours": [{"to": "1 O", "distance_Å": 1.35, "stretching_constant_eV_per_Å2": 35.0}, {"to": "2 Mg", "distance_Å": 2.09, "stretching_constant_eV_per_Å2": 7.2}, {"to": "2 O", "distance_Å": 2.61, "stretching_constant_eV_per_Å2": 1.9}, {"to": "2 O", "distance_Å": 2.87, "stretching_constant_eV_per_Å2": 1.4}, {"to": "1 O", "distance_Å": 3.65, "stretching_constant_eV_per_Å2": -0.1}], "Mg's_neighbours_in_the_pure_crystal": [{"to": "6 O", "distance_Å": 2.1, "stretching_constant_eV_per_Å2": 1.3}], "principal_stiffnesses_against_moving_that_atom_alone_eV_per_Å2": {"C": [6.9, 9.0, 37.4], "Mg in the pure crystal": [11.8, 11.8, 11.8]}}}, "agreement": "At 300 K, 1e20 of these defects per cm³ lower the mean conductivity by 43% in r²SCAN, 42% in HSE06 and 45% in PBEsol. So the methods agree closely on the added resistivity, whose largest value is 1.12 times the smallest. Beside that of the Mg that it replaces, the guest's mean stiffness is 52% higher in r²SCAN, 65% higher in HSE06 and 51% higher in PBEsol. In every method the change of the bonds alone scatters more than that of mass. The lowest resonance is at 3.0 THz in r²SCAN, 3.3 THz in HSE06 and 2.7 THz in PBEsol.", "structure": {"host": {"cell_in_Å": {"r²SCAN": {"a": 4.193}, "HSE06": {"a": 4.197}, "PBEsol": {"a": 4.208}}, "sites_in_r²SCAN": [["Mg", "4a", 0.0, 0.0, 0.0], ["O", "4b", 0.5, 0.5, 0.5]], "starting_structure": "a measured one from the Crystallography Open Database"}, "the_guest's_place_in_r²SCAN_as_fractions_of_the_cell": [0.946, 0.946, 0.35], "nearby_atoms_in_r²SCAN_in_Å_from_the_guest_with_x_along_a_and_y_in_the_plane_of_a_and_b": [["C", 0.0, 0.0, 0.0], ["O", 0.63, 0.63, 1.02], ["Mg", 0.19, -2.01, 0.53], ["Mg", -2.01, 0.19, 0.53], ["Mg", 2.46, 0.24, 0.57], ["Mg", 0.24, 2.46, 0.57], ["O", -2.13, 0.22, -1.54], ["O", 0.22, -2.13, -1.54], ["O", -1.96, -1.96, 0.63], ["Mg", 0.24, 0.24, 2.84], ["O", 0.24, 2.5, -1.46], ["O", 2.5, 0.24, -1.46], ["Mg", -1.79, -1.79, -1.47], ["O", 2.33, -1.88, 0.63], ["O", -1.88, 2.33, 0.63], ["Mg", 2.22, -1.78, -1.46], ["Mg", -1.78, 2.22, -1.46]]}, "notes": {"on all the methods": ["These values are for this defect alone, spread at random, with no clusters or precipitates. The higher concentrations may be far more than the crystal can dissolve.", "A charged defect comes with free carriers or with other defects that balance its charge, and their own scattering is left out, as is any heat that carriers conduct. For a shallow dopant, the free carriers can scatter more than the dopant does.", "The charge's pull on the ions is included only within the supercell. In 16 tests in r²SCAN, carrying it on to 11 Å by Coulomb's law typically raised the added resistivity by about 10% (from −4 to +21%), so it's probably a little low here, unless other charges screen that pull. The rates at the lowest frequencies typically rose by half, and at most nearly threefold, while some others fell. In 56 more tests it moved the lowest resonance by over 10% in about a tenth, and at most by a factor of two.", "Scattering by the defect's spin, or by its hopping between equivalent distortions, is left out.", "In r²SCAN the guest has moved 1.5 Å off the site of the Mg that it replaces, so it isn't a plain substitution, and is more like an interstitial beside a vacancy.", "Spin–orbit coupling is left out.", "In r²SCAN, the added resistivity at 1e20 per cm³ changes by 0.73% without the finest mesh of wavevectors, by relaxation times, and by 6.1% if the second neighbours' own force constants come from the strain alone.", "The pure crystal's own force constants and scattering rates were calculated once beforehand, in 138 core-hours, which the runs below leave out.", "VASP prints its BRMIX warning once in a charged cell's first, rough run, since that starts from neutral atoms' density. That one is harmless."]}, "run_times": ["r²SCAN relaxation in VASP, 3 runs (64 to 216 atoms): 533 to 1,725 s each on 32 vCPUs (AMD EPYC, Intel Xeon).", "r²SCAN relaxation in VASP (64 atoms): 124 s on 16 vCPUs (Intel Xeon).", "r²SCAN force constants in VASP, 2 runs (64 atoms): 1,823 to 1,987 s each on 16 vCPUs (AMD EPYC).", "the change in the force constants, and the supercell's stability, 8 runs: 2 to 3 s each on 4 vCPUs (AMD EPYC).", "r²SCAN force constants in VASP, 8 runs (216 atoms): 1,518 to 3,432 s each on 32 vCPUs (AMD EPYC, Intel Xeon).", "the T-matrix, and the Boltzmann equation in phono3py, 3 runs: 273 to 506 s each on 16 vCPUs (AMD EPYC, Intel Xeon).", "the scattering's phase shifts, for any resonances, 3 runs: 59 to 81 s each on 16 vCPUs (AMD EPYC, Intel Xeon).", "HSE06 relaxation in VASP (64 atoms): 817 s on 16 vCPUs (AMD EPYC).", "HSE06 single point, with the orbitals' phases, in VASP (64 atoms): 154 s on 16 vCPUs (Intel Xeon).", "HSE06 force constants in VASP, 3 runs (64 atoms): 1,691 to 3,267 s each on 16 vCPUs (AMD EPYC, Intel Xeon).", "PBEsol relaxation in VASP (64 atoms): 117 s on 16 vCPUs (AMD EPYC).", "PBEsol force constants in VASP (64 atoms): 905 s on 16 vCPUs (AMD EPYC)."]}